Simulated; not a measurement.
{"material": "amorphous Nd₀.₇Dy₀.₃O₁.₅ on InAs", "family": "amorphous insulators on silicon, germanium and other cubic channels", "design": {"channel": "InAs", "host": "Nd", "guest": "Dy", "share": 0.3, "nitrogen": 0}, "what": "one periodic stack of amorphous Nd₀.₇Dy₀.₃O₁.₅ and InAs(001), with two interfaces", "formula": "Dy17In48Nd39As40O96", "method": "A stack is periodic, with two abrupt interfaces on InAs(001), and has no native oxide, interlayer, hydrogen or fixed charge. Both of the channel's faces end in In. The insulator has just enough extra anions to take the electrons of the faces' cut bonds. The insulator was melted and quenched between the faces by the learned potential PET-MAD, with every mass set to 25 u, under restraints that keep the channel whole, its back bonds free of anions, the anions apart and the film unpolarised. Then r²SCAN relaxed it for up to about eight steps at one k-point, with the channel's inner planes held, and lined up the two sides by the potentials at their atoms. The insulator's edges are medians over 6 cells of the glass alone, which PET-MAD quenched and r²SCAN relaxed. They are from PBE0 with 1/ε∞ of exact exchange, in one snapshot of PET-MAD's zero-point and 300 K vibrations. The channel's edges are HSE06's at r²SCAN's lattice, with the valence edge raised as spin–orbit coupling raises r²SCAN's. The code is our DFT code, but for the channel's lattice and spin–orbit shift and the glass's ε∞, which are VASP's.", "check_against_measurements": {"summary": "This method failed its check, against internal photoemission from one group on 12 channels and photoemission from seven groups on silicon. Between channels, a change in the insulator's conduction edge over the channel's valence edge was 0.68 eV off (root mean square), where 0.5 was allowed and predicting no change gives 0.70. A change of insulator was 0.69 eV off for electrons, against 0.64, and 0.87 for holes, against 0.92. Without silica, both were about twice as far off as predicting no change. Against internal photoemission, the conduction edges of insulators other than silica lay 0.5 eV too low on silicon, on average, and 0.5 eV too high on germanium. Barriers for holes were 0.7 eV too high on average, and Al₂O₃'s and HfO₂'s on silicon 0.9 to 2.3 eV too high. Nine of the alloy channels weren't compared, SiGe among them. The channel's gap, which the barrier for electrons subtracts, is unchecked, as are the density, the permittivity and the bonds.", "properties": {}}, "known_limit": "Where our DFT code holds a lanthanide's 4f shell in the core, it uses pslibrary's PAW files with an added f projector. That projector was set by agreement with VASP, so a repeat in VASP isn't wholly independent.", "caveats": ["The potential feels no long-range field, and it sets where the ions near the interface end up, and so the interface's dipole. Melting eight pairs again in r²SCAN moved their mean barriers by up to 0.7 eV, and the standard errors leave that out.", "A stack has a gap if r²SCAN gives it over 0.3 eV at its one k-point. The others are averaged in, and the mean is unsound if they are the majority.", "The learned potential treated Dy as Y. DFT has Dy with its 4f shell in the core, so the edges leave out any 4f levels.", "The learned potential treated Nd as La. DFT has Nd with its 4f shell in the core, so the edges leave out any 4f levels.", "By our own rule, a cell is partly crystallised if its cations' strongest Bragg peak is over half a perfect crystal's. Glassy ones have 0.15 to 0.4 of it, and some lie between.", "The hybrid's gaps of these glasses can miss those of real films by about 2 eV either way. Silica's is 9.9 eV against a measured 8.9 (Afanas'ev and Stesmans, 2000)."], "this_stack": {"electron_barrier_ev": 3.28, "hole_barrier_ev": 1.507, "r2scan_gap_at_one_k_point_ev": 0.938}, "mean_of_all_stacks": {"electron_barrier_ev": 3.007, "hole_barrier_ev": 1.781, "percent_with_a_gap": 100.0}, "partly_crystallised": false, "strongest_bragg_peak_of_the_cations": 0.292, "mean_atom_of_the_channel_faces": {"bonds_to_insulator_anions": 2.0, "bonds_to_insulator_cations": 0.125, "bonds_along_the_face": 0.0, "share_with_under_four_bonds": 0.25}, "largest_force_left_ev_angstrom": 0.157, "quench_ps": 13.8, "structure_from_learned_potential": {"lattice_angstrom": [[12.219, 0.0, 0.0], [0.0, 12.219, 0.0], [0.0, 0.0, 35.146]], "sites_fractional": [["In", 0.0224, 0.0402, 0.4399], ["In", 0.216, 0.268, 0.4351], ["In", 0.0726, 0.512, 0.4389], ["In", 0.2612, 0.7544, 0.4198], ["In", 0.461, 0.9779, 0.4307], ["In", 0.8202, 0.3545, 0.4442], ["In", 0.5627, 0.5555, 0.4294], ["In", 0.7386, 0.7167, 0.4402], ["As", 0.1196, 0.3806, 0.3822], ["As", 0.3699, 0.1449, 0.3955], ["As", 0.1192, 0.8924, 0.3917], ["As", 0.3913, 0.6208, 0.3866], ["As", 0.6527, 0.3898, 0.3927], ["As", 0.8722, 0.1499, 0.4015], ["As", 0.6289, 0.875, 0.395], ["As", 0.8961, 0.6282, 0.3962], ["In", 0.9906, 0.2434, 0.3468], ["In", 0.2549, 0.0098, 0.3487], ["In", 0.9991, 0.7555, 0.3488], ["In", 0.2561, 0.5031, 0.3449], ["In", 0.5106, 0.258, 0.3507], ["In", 0.7526, 0.0068, 0.3518], ["In", 0.5113, 0.7595, 0.3463], ["In", 0.7681, 0.516, 0.3479], ["As", 0.125, 0.125, 0.3042], ["As", 0.375, 0.375, 0.3042], ["As", 0.125, 0.625, 0.3042], ["As", 0.375, 0.875, 0.3042], ["As", 0.625, 0.125, 0.3042], ["As", 0.875, 0.375, 0.3042], ["As", 0.625, 0.625, 0.3042], ["As", 0.875, 0.875, 0.3042], ["In", 0.0, 0.0, 0.2607], ["In", 0.25, 0.25, 0.2607], ["In", 0.0, 0.5, 0.2607], ["In", 0.25, 0.75, 0.2607], ["In", 0.5, 0.0, 0.2607], ["In", 0.75, 0.25, 0.2607], ["In", 0.5, 0.5, 0.2607], ["In", 0.75, 0.75, 0.2607], ["As", 0.125, 0.375, 0.2173], ["As", 0.375, 0.125, 0.2173], ["As", 0.125, 0.875, 0.2173], ["As", 0.375, 0.625, 0.2173], ["As", 0.625, 0.375, 0.2173], ["As", 0.875, 0.125, 0.2173], ["As", 0.625, 0.875, 0.2173], ["As", 0.875, 0.625, 0.2173], ["In", 0.0, 0.25, 0.1738], ["In", 0.25, 0.0, 0.1738], ["In", 0.0, 0.75, 0.1738], ["In", 0.25, 0.5, 0.1738], ["In", 0.5, 0.25, 0.1738], ["In", 0.75, 0.0, 0.1738], ["In", 0.5, 0.75, 0.1738], ["In", 0.75, 0.5, 0.1738], ["As", 0.125, 0.125, 0.1304], ["As", 0.375, 0.375, 0.1304], ["As", 0.125, 0.625, 0.1304], ["As", 0.375, 0.875, 0.1304], ["As", 0.625, 0.125, 0.1304], ["As", 0.875, 0.375, 0.1304], ["As", 0.625, 0.625, 0.1304], ["As", 0.875, 0.875, 0.1304], ["In", 0.0008, 0.9951, 0.086], ["In", 0.2577, 0.2476, 0.0864], ["In", 0.0008, 0.5016, 0.0878], ["In", 0.242, 0.7593, 0.0842], ["In", 0.4954, 0.9994, 0.0852], ["In", 0.7486, 0.2492, 0.0871], ["In", 0.4953, 0.5031, 0.0857], ["In", 0.7556, 0.7452, 0.0839], ["As", 0.1393, 0.3877, 0.047], ["As", 0.3771, 0.1276, 0.0384], ["As", 0.1087, 0.8723, 0.0364], ["As", 0.3608, 0.62, 0.0413], ["As", 0.6221, 0.369, 0.0408], ["As", 0.8611, 0.1118, 0.0439], ["As", 0.6209, 0.8683, 0.0418], ["As", 0.885, 0.6113, 0.0369], ["In", 0.0008, 0.2544, 0.0187], ["In", 0.2052, 0.0408, 0.0003], ["In", 0.0308, 0.6841, 0.984], ["In", 0.2499, 0.4946, 0.9897], ["In", 0.5565, 0.1978, 0.9962], ["In", 0.7047, 0.0172, 0.9949], ["In", 0.4918, 0.7434, 0.0005], ["In", 0.781, 0.4478, 0.9981], ["Nd", 0.9382, 0.4832, 0.921], ["O", 0.4045, 0.8043, 0.9544], ["O", 0.1861, 0.2548, 0.5571], ["Nd", 0.9418, 0.9886, 0.7521], ["Nd", 0.8563, 0.8331, 0.6555], ["O", 0.3237, 0.4958, 0.5479], ["Dy", 0.4974, 0.4511, 0.9551], ["Dy", 0.2597, 0.6833, 0.6823], ["O", 0.1283, 0.01, 0.7486], ["Dy", 0.1752, 0.9562, 0.6888], ["O", 0.8427, 0.6686, 0.7808], ["Nd", 0.6044, 0.4419, 0.5239], ["O", 0.4097, 0.765, 0.7041], ["O", 0.1054, 0.2846, 0.7329], ["Dy", 0.713, 0.5157, 0.6975], ["Nd", 0.8778, 0.9107, 0.5416], ["O", 0.5458, 0.9904, 0.4806], ["O", 0.0324, 0.5429, 0.8682], ["Nd", 0.5454, 0.8119, 0.6629], ["O", 0.475, 0.9514, 0.8745], ["O", 0.2034, 0.4124, 0.4668], ["O", 0.5685, 0.288, 0.9466], ["O", 0.4039, 0.244, 0.7932], ["Dy", 0.4591, 0.6777, 0.9152], ["O", 0.5353, 0.255, 0.5265], ["Nd", 0.2373, 0.1639, 0.7624], ["O", 0.3469, 0.9543, 0.7985], ["O", 0.0909, 0.161, 0.9784], ["Nd", 0.1964, 0.8229, 0.5077], ["Nd", 0.9451, 0.7121, 0.8343], ["Nd", 0.201, 0.5794, 0.8932], ["O", 0.065, 0.3704, 0.6409], ["O", 0.9306, 0.4673, 0.4693], ["O", 0.2653, 0.051, 0.9447], ["Dy", 0.5838, 0.0135, 0.5959], ["Nd", 0.993, 0.6657, 0.7302], ["O", 0.7012, 0.9357, 0.6371], ["O", 0.7078, 0.0236, 0.5473], ["Nd", 0.3065, 0.9504, 0.5968], ["O", 0.4255, 0.4871, 0.7808], ["O", 0.327, 0.3481, 0.6292], ["O", 0.119, 0.7923, 0.9505], ["Nd", 0.6496, 0.138, 0.5], ["O", 0.8965, 0.498, 0.7039], ["Nd", 0.9043, 0.3123, 0.7295], ["Dy", 0.4633, 0.643, 0.7475], ["O", 0.7653, 0.5273, 0.5488], ["Nd", 0.4517, 0.1075, 0.8414], ["O", 0.2121, 0.8305, 0.6443], ["O", 0.9889, 0.9918, 0.6731], ["O", 0.7178, 0.3772, 0.7424], ["Nd", 0.9105, 0.6097, 0.5239], ["O", 0.4853, 0.8657, 0.5685], ["O", 0.9066, 0.3365, 0.9757], ["Nd", 0.7278, 0.1637, 0.8032], ["O", 0.5832, 0.4013, 0.6741], ["O", 0.3607, 0.7044, 0.5089], ["O", 0.3413, 0.2758, 0.7134], ["O", 0.024, 0.8818, 0.8025], ["Nd", 0.0442, 0.3414, 0.8409], ["Nd", 0.5053, 0.3262, 0.742], ["O", 0.9919, 0.9881, 0.4945], ["Dy", 0.9452, 0.509, 0.6424], ["Nd", 0.2294, 0.5444, 0.7815], ["Dy", 0.4461, 0.4805, 0.6438], ["O", 0.1081, 0.5439, 0.9588], ["O", 0.6383, 0.5978, 0.7468], ["O", 0.8419, 0.7662, 0.5891], ["Nd", 0.1738, 0.4278, 0.5868], ["O", 0.5482, 0.7949, 0.7753], ["Dy", 0.1891, 0.8423, 0.779], ["O", 0.5801, 0.0517, 0.795], ["O", 0.8737, 0.8313, 0.7234], ["O", 0.6521, 0.1352, 0.8681], ["O", 0.2061, 0.0836, 0.6437], ["Nd", 0.7519, 0.4911, 0.7996], ["Nd", 0.7039, 0.0862, 0.6874], ["Nd", 0.257, 0.8793, 0.9173], ["O", 0.9476, 0.0617, 0.9012], ["O", 0.9907, 0.0538, 0.5759], ["O", 0.4814, 0.4841, 0.4742], ["O", 0.1721, 0.6462, 0.4587], ["O", 0.3209, 0.7223, 0.8768], ["O", 0.3451, 0.3585, 0.9739], ["Nd", 0.3889, 0.2718, 0.5668], ["O", 0.6033, 0.1596, 0.6346], ["Nd", 0.6889, 0.321, 0.6235], ["Dy", 0.9708, 0.2108, 0.9301], ["O", 0.7299, 0.3142, 0.4904], ["Nd", 0.9486, 0.8799, 0.9256], ["Nd", 0.0945, 0.7237, 0.6012], ["O", 0.3524, 0.8633, 0.4536], ["Dy", 0.3856, 0.6565, 0.5726], ["O", 0.5589, 0.6426, 0.5443], ["O", 0.5875, 0.755, 0.88], ["O", 0.7922, 0.7554, 0.4949], ["Nd", 0.4022, 0.1431, 0.6654], ["Nd", 0.4455, 0.8096, 0.8301], ["Dy", 0.711, 0.7666, 0.7448], ["O", 0.3858, 0.2521, 0.8801], ["O", 0.2397, 0.4578, 0.8418], ["O", 0.7152, 0.7057, 0.6807], ["O", 0.0927, 0.8896, 0.8798], ["O", 0.2491, 0.777, 0.5682], ["O", 0.0205, 0.5502, 0.5819], ["O", 0.9077, 0.678, 0.9402], ["O", 0.9075, 0.3737, 0.7944], ["O", 0.5458, 0.4089, 0.5898], ["O", 0.2272, 0.9888, 0.5357], ["Nd", 0.6812, 0.322, 0.8932], ["Nd", 0.4318, 0.4, 0.8413], ["O", 0.111, 0.1711, 0.8235], ["O", 0.1521, 0.7923, 0.7212], ["Nd", 0.206, 0.3877, 0.689], ["O", 0.8032, 0.5689, 0.8613], ["O", 0.7473, 0.474, 0.9406], ["O", 0.4211, 0.1078, 0.588], ["O", 0.5434, 0.1435, 0.7162], ["O", 0.5282, 0.4876, 0.8952], ["O", 0.3771, 0.5367, 0.699], ["O", 0.2517, 0.5909, 0.6232], ["Dy", 0.108, 0.1113, 0.5295], ["O", 0.0926, 0.6688, 0.7906], ["O", 0.6314, 0.9166, 0.7154], ["O", 0.7541, 0.9406, 0.9456], ["O", 0.1532, 0.5552, 0.7171], ["O", 0.8306, 0.8217, 0.8775], ["Dy", 0.3191, 0.5381, 0.4881], ["O", 0.3228, 0.7053, 0.7847], ["O", 0.9897, 0.6795, 0.6579], ["O", 0.6351, 0.3519, 0.8286], ["O", 0.3322, 0.0347, 0.7156], ["O", 0.1301, 0.1532, 0.4652], ["O", 0.8197, 0.138, 0.7406], ["O", 0.4565, 0.9636, 0.6434], ["O", 0.5025, 0.6456, 0.6237], ["O", 0.3405, 0.551, 0.9382], ["Dy", 0.0197, 0.0242, 0.8446], ["Dy", 0.4866, 0.9759, 0.7482], ["Nd", 0.2708, 0.2386, 0.9304], ["Nd", 0.729, 0.6589, 0.9101], ["Nd", 0.5221, 0.8105, 0.5092], ["O", 0.865, 0.0486, 0.8137], ["O", 0.0293, 0.7663, 0.537], ["O", 0.1021, 0.3112, 0.9072], ["O", 0.5673, 0.6266, 0.9637], ["Nd", 0.0153, 0.1418, 0.6336], ["O", 0.7697, 0.4986, 0.6341], ["Nd", 0.6739, 0.9488, 0.8859], ["O", 0.839, 0.2297, 0.6587], ["O", 0.8808, 0.3172, 0.8875], ["Nd", 0.6864, 0.6402, 0.5935]]}, "structure_after_r2scan": {"lattice_angstrom": [[12.219, 0.0, 0.0], [0.0, 12.219, 0.0], [0.0, 0.0, 35.146]], "sites_fractional": [["In", 0.0195, 0.036, 0.4443], ["In", 0.2177, 0.2611, 0.4392], ["In", 0.0831, 0.5023, 0.4484], ["In", 0.2458, 0.7494, 0.4243], ["In", 0.4462, 0.9685, 0.4396], ["In", 0.8265, 0.3571, 0.4533], ["In", 0.5168, 0.4931, 0.421], ["In", 0.7626, 0.7583, 0.4376], ["As", 0.1131, 0.3778, 0.3873], ["As", 0.3682, 0.1363, 0.3988], ["As", 0.1111, 0.8876, 0.3924], ["As", 0.3791, 0.622, 0.3864], ["As", 0.6646, 0.3718, 0.393], ["As", 0.8708, 0.1462, 0.4032], ["As", 0.617, 0.8778, 0.3965], ["As", 0.8925, 0.6245, 0.3989], ["In", 0.989, 0.2411, 0.3486], ["In", 0.2506, 0.0051, 0.3503], ["In", 0.9957, 0.7515, 0.349], ["In", 0.246, 0.4946, 0.346], ["In", 0.5027, 0.2476, 0.3508], ["In", 0.7541, 0.0062, 0.353], ["In", 0.5093, 0.7565, 0.3467], ["In", 0.7644, 0.5159, 0.3486], ["As", 0.125, 0.125, 0.3042], ["As", 0.375, 0.375, 0.3042], ["As", 0.125, 0.625, 0.3042], ["As", 0.375, 0.875, 0.3042], ["As", 0.625, 0.125, 0.3042], ["As", 0.875, 0.375, 0.3042], ["As", 0.625, 0.625, 0.3042], ["As", 0.875, 0.875, 0.3042], ["In", 0.0, 0.0, 0.2607], ["In", 0.25, 0.25, 0.2607], ["In", 0.0, 0.5, 0.2607], ["In", 0.25, 0.75, 0.2607], ["In", 0.5, 0.0, 0.2607], ["In", 0.75, 0.25, 0.2607], ["In", 0.5, 0.5, 0.2607], ["In", 0.75, 0.75, 0.2607], ["As", 0.125, 0.375, 0.2173], ["As", 0.375, 0.125, 0.2173], ["As", 0.125, 0.875, 0.2173], ["As", 0.375, 0.625, 0.2173], ["As", 0.625, 0.375, 0.2173], ["As", 0.875, 0.125, 0.2173], ["As", 0.625, 0.875, 0.2173], ["As", 0.875, 0.625, 0.2173], ["In", 0.0, 0.25, 0.1738], ["In", 0.25, 0.0, 0.1738], ["In", 0.0, 0.75, 0.1738], ["In", 0.25, 0.5, 0.1738], ["In", 0.5, 0.25, 0.1738], ["In", 0.75, 0.0, 0.1738], ["In", 0.5, 0.75, 0.1738], ["In", 0.75, 0.5, 0.1738], ["As", 0.125, 0.125, 0.1304], ["As", 0.375, 0.375, 0.1304], ["As", 0.125, 0.625, 0.1304], ["As", 0.375, 0.875, 0.1304], ["As", 0.625, 0.125, 0.1304], ["As", 0.875, 0.375, 0.1304], ["As", 0.625, 0.625, 0.1304], ["As", 0.875, 0.875, 0.1304], ["In", 0.0034, 0.9934, 0.086], ["In", 0.2557, 0.2474, 0.0859], ["In", 0.0026, 0.5003, 0.086], ["In", 0.2413, 0.7595, 0.0834], ["In", 0.498, 0.9991, 0.0857], ["In", 0.7449, 0.2504, 0.0865], ["In", 0.4979, 0.5019, 0.0858], ["In", 0.7602, 0.7405, 0.0834], ["As", 0.1456, 0.39, 0.0444], ["As", 0.3665, 0.1135, 0.0389], ["As", 0.1034, 0.8666, 0.0372], ["As", 0.3605, 0.6141, 0.0416], ["As", 0.621, 0.3728, 0.0413], ["As", 0.8642, 0.1159, 0.043], ["As", 0.6197, 0.864, 0.0413], ["As", 0.8831, 0.6049, 0.0345], ["In", 0.0042, 0.2606, 0.0149], ["In", 0.1922, 0.029, 0.9973], ["In", 0.0271, 0.6644, 0.9782], ["In", 0.2671, 0.4927, 0.9842], ["In", 0.487, 0.2479, 0.9985], ["In", 0.7434, 0.984, 0.9972], ["In", 0.4891, 0.7354, 0.0001], ["In", 0.7775, 0.441, 0.9935], ["Nd", 0.9279, 0.4703, 0.9128], ["O", 0.3851, 0.8031, 0.9594], ["O", 0.2018, 0.2471, 0.5583], ["Nd", 0.9422, 0.9643, 0.7523], ["Nd", 0.8594, 0.8081, 0.6601], ["O", 0.3323, 0.491, 0.5521], ["Dy", 0.5217, 0.4522, 0.9441], ["Dy", 0.2651, 0.6641, 0.6855], ["O", 0.1286, 0.9857, 0.752], ["Dy", 0.1766, 0.936, 0.6918], ["O", 0.8485, 0.6365, 0.7803], ["Nd", 0.6073, 0.4269, 0.53], ["O", 0.4197, 0.7406, 0.7059], ["O", 0.1104, 0.2562, 0.7317], ["Dy", 0.7222, 0.4908, 0.7005], ["Nd", 0.8874, 0.9118, 0.5491], ["O", 0.5433, 0.974, 0.4863], ["O", 0.039, 0.5376, 0.8674], ["Nd", 0.5523, 0.7914, 0.6647], ["O", 0.4685, 0.9183, 0.8796], ["O", 0.2193, 0.4081, 0.4698], ["O", 0.5798, 0.2758, 0.9509], ["O", 0.4113, 0.2112, 0.7942], ["Dy", 0.4493, 0.7023, 0.9158], ["O", 0.5317, 0.2421, 0.5286], ["Nd", 0.2417, 0.1397, 0.7615], ["O", 0.3471, 0.9338, 0.8012], ["O", 0.0894, 0.1585, 0.9772], ["Nd", 0.2093, 0.8155, 0.5151], ["Nd", 0.9473, 0.687, 0.8325], ["Nd", 0.2114, 0.5548, 0.8877], ["O", 0.0748, 0.35, 0.6424], ["O", 0.9376, 0.4693, 0.4774], ["O", 0.2536, 0.0398, 0.9423], ["Dy", 0.5887, 0.9963, 0.601], ["Nd", 0.9974, 0.6404, 0.7317], ["O", 0.7101, 0.9166, 0.6402], ["O", 0.7122, 0.0112, 0.5513], ["Nd", 0.31, 0.9366, 0.6029], ["O", 0.4258, 0.4573, 0.7799], ["O", 0.3278, 0.3372, 0.6305], ["O", 0.0986, 0.8002, 0.954], ["Nd", 0.6461, 0.1237, 0.5055], ["O", 0.905, 0.4742, 0.7061], ["Nd", 0.9117, 0.2869, 0.7308], ["Dy", 0.4692, 0.6164, 0.7489], ["O", 0.7674, 0.5064, 0.5528], ["Nd", 0.4458, 0.0732, 0.8427], ["O", 0.2182, 0.8126, 0.648], ["O", 0.9888, 0.9718, 0.6766], ["O", 0.7271, 0.3511, 0.7431], ["Nd", 0.9139, 0.607, 0.5371], ["O", 0.5035, 0.8403, 0.5775], ["O", 0.9061, 0.3358, 0.9724], ["Nd", 0.7134, 0.1317, 0.7983], ["O", 0.5863, 0.3806, 0.6781], ["O", 0.3804, 0.7044, 0.5122], ["O", 0.3488, 0.2541, 0.7142], ["O", 0.0161, 0.8581, 0.8029], ["Nd", 0.0588, 0.3207, 0.8376], ["Nd", 0.51, 0.3037, 0.7428], ["O", 0.9865, 0.9859, 0.4988], ["Dy", 0.9534, 0.4876, 0.6452], ["Nd", 0.2341, 0.5261, 0.7796], ["Dy", 0.4521, 0.4606, 0.6469], ["O", 0.1239, 0.5385, 0.9533], ["O", 0.6436, 0.5699, 0.7492], ["O", 0.8358, 0.7347, 0.5862], ["Nd", 0.1828, 0.415, 0.5903], ["O", 0.5509, 0.7669, 0.7761], ["Dy", 0.1842, 0.82, 0.7813], ["O", 0.5801, 0.0007, 0.8017], ["O", 0.8777, 0.8058, 0.7253], ["O", 0.6388, 0.1108, 0.868], ["O", 0.211, 0.0618, 0.6463], ["Nd", 0.7624, 0.4581, 0.7989], ["Nd", 0.7079, 0.0605, 0.6901], ["Nd", 0.2368, 0.8671, 0.9163], ["O", 0.9527, 0.0465, 0.9005], ["O", 0.9911, 0.0496, 0.5798], ["O", 0.4931, 0.4834, 0.4771], ["O", 0.1772, 0.6413, 0.4662], ["O", 0.3073, 0.7154, 0.8773], ["O", 0.3621, 0.3473, 0.9712], ["Nd", 0.3935, 0.2529, 0.5722], ["O", 0.6045, 0.1398, 0.6417], ["Nd", 0.6921, 0.2998, 0.6305], ["Dy", 0.9686, 0.1997, 0.9271], ["O", 0.7302, 0.2977, 0.4941], ["Nd", 0.9398, 0.8636, 0.9203], ["Nd", 0.1108, 0.7043, 0.6056], ["O", 0.3187, 0.8696, 0.4568], ["Dy", 0.3993, 0.6495, 0.5773], ["O", 0.5667, 0.6193, 0.549], ["O", 0.5838, 0.7347, 0.8759], ["O", 0.7542, 0.7658, 0.4948], ["Nd", 0.4089, 0.1194, 0.6692], ["Nd", 0.4426, 0.7895, 0.8279], ["Dy", 0.7147, 0.7393, 0.7467], ["O", 0.3756, 0.2201, 0.8791], ["O", 0.2384, 0.4283, 0.8382], ["O", 0.7199, 0.6828, 0.682], ["O", 0.085, 0.8712, 0.8782], ["O", 0.2628, 0.7672, 0.5732], ["O", 0.0276, 0.5346, 0.5842], ["O", 0.9013, 0.6581, 0.9371], ["O", 0.9223, 0.3576, 0.7937], ["O", 0.5542, 0.3875, 0.5936], ["O", 0.2273, 0.9812, 0.5428], ["Nd", 0.6773, 0.2896, 0.8886], ["Nd", 0.4292, 0.3605, 0.8367], ["O", 0.1143, 0.1513, 0.8222], ["O", 0.155, 0.7693, 0.7235], ["Nd", 0.2124, 0.3657, 0.6903], ["O", 0.8101, 0.5419, 0.8616], ["O", 0.7283, 0.4656, 0.9381], ["O", 0.4263, 0.0906, 0.5946], ["O", 0.5547, 0.1177, 0.7244], ["O", 0.5411, 0.4348, 0.8859], ["O", 0.376, 0.5137, 0.7008], ["O", 0.2514, 0.5776, 0.6261], ["Dy", 0.1132, 0.1058, 0.5343], ["O", 0.0959, 0.648, 0.7913], ["O", 0.6379, 0.8912, 0.7173], ["O", 0.7548, 0.9329, 0.9432], ["O", 0.156, 0.5307, 0.7184], ["O", 0.8211, 0.7996, 0.8753], ["Dy", 0.3305, 0.5386, 0.4941], ["O", 0.3278, 0.6823, 0.7862], ["O", 0.992, 0.6615, 0.6593], ["O", 0.6426, 0.313, 0.8233], ["O", 0.3335, 0.0131, 0.7187], ["O", 0.1286, 0.148, 0.4693], ["O", 0.8229, 0.1142, 0.7409], ["O", 0.4612, 0.9442, 0.6487], ["O", 0.5095, 0.6257, 0.6287], ["O", 0.3585, 0.5435, 0.9338], ["Dy", 0.0155, 0.0085, 0.8421], ["Dy", 0.4907, 0.9485, 0.7491], ["Nd", 0.2647, 0.2237, 0.9278], ["Nd", 0.7253, 0.6452, 0.905], ["Nd", 0.555, 0.792, 0.5189], ["O", 0.8601, 0.0307, 0.8138], ["O", 0.035, 0.7645, 0.5439], ["O", 0.1028, 0.2959, 0.9043], ["O", 0.5687, 0.6331, 0.958], ["Nd", 0.0177, 0.1255, 0.6392], ["O", 0.7775, 0.4738, 0.6377], ["Nd", 0.6654, 0.9278, 0.8806], ["O", 0.8481, 0.2108, 0.6616], ["O", 0.8744, 0.2994, 0.8866], ["Nd", 0.6914, 0.6113, 0.5999]]}, "definitions": "The barrier for holes is the channel's valence edge less the insulator's, and that for electrons is the insulator's conduction edge less the channel's. By our own rule, the glass's valence edge passes over one filled level for every 20 anions, which in oxides usually puts it 0.2 to 0.7 eV under the highest, and with nitrogen can put it further. Its conduction edge passes over up to as many empty levels that are spread over fewer than ten atoms.", "run_times": ["r²SCAN and HSE06 on the channel's crystal in our DFT code (8 atoms): 52 s on 16 vCPUs (AMD EPYC).", "melt, quench and vibrations of the glass with PET-MAD, 6 runs (100 atoms): 1,893 to 3,154 s each on 4 vCPUs (AMD EPYC).", "r²SCAN relaxation of the glass in our DFT code, 6 runs (100 atoms): 210 to 644 s each on 16 vCPUs (Intel Xeon).", "levels of the glass in our DFT code, once with HSE06 and twice with dielectric-dependent PBE0, 6 runs (100 atoms): 318 to 732 s each on 16 vCPUs (Intel Xeon).", "melt and quench of the insulator on the channel with PET-MAD, 10 runs (240 atoms): 828 to 2,774 s each on 16 vCPUs (AMD EPYC, Intel Xeon).", "r²SCAN relaxation of the stack in our DFT code, 10 runs (240 atoms): 406 to 1,346 s each on 16 vCPUs (AMD EPYC, Intel Xeon)."]}